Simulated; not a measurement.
{"formula": "Li2CuRuF8", "space_group": "Cmmm", "property": "magnetic ordering temperature, exchange couplings and magnons", "method": {"name": "r²SCAN+U (U = 3 eV on Cu) fit to collinear orders' energies, with a classical Monte Carlo", "program": "The DFT code and UppASD 6.0.2", "known_error": "Our tests had too few crystals with such spins to give its error."}, "notes": ["These values belong to the calculated collinear order, which may well not be the real one, and another order would have others.", "The couplings are from the energies of collinear orders, with the relaxed crystal held. 15 runs were made, in cells of up to 24 atoms. The k-meshes have 72 to 150 points.", "The Curie–Weiss temperature is much rougher than an ordering temperature, and can have the wrong sign where couplings compete.", "With a U the couplings and magnons may still be too strong. Classical spins order too low, which can hide that in the temperature.", "The remaining notes are on the crystal's structure and ground state.", "r²SCAN+U can choose the wrong magnetic order, or give one to a crystal that really has none.", "Where Cu is beyond divalent, the gap and the moments can be false: r²SCAN with a U gave both to LaCuO₃, whose films are paramagnetic metals (Wang et al., arXiv:2504.07369, 2025)."], "caution": "Some of these results are doubtful; see the notes after them.", "structure": {"cell": {"a": 6.335, "b": 6.544, "c": 6.39}, "sites": [["Li", "4k", 0, 0, 0.2223], ["Cu", "2b", 0.5, 0, 0], ["Ru", "2c", 0.5, 0, 0.5], ["F", "4g", 0.2074, 0, 0], ["F", "4h", 0.2042, 0, 0.5], ["F", "8n", 0, 0.3045, 0.2699]], "relaxed_in": "r²SCAN+U (U = 3 eV on Cu)", "starting_structure": "a calculated one from the Alexandria database"}, "values": {"neel_temperature_K": null}, "ground_state": {"method": "r²SCAN+U", "program": "dft", "energy_above_hull_meV_per_atom": 19, "magnetic_order": "antiferromagnetic", "kind_of_order_is_decided_in_this_method": false}, "notes_on_the_results": {"notes": ["Without a U, this fit gave KCuF₃ five times its measured temperature, so with spins on Cu none of the figures below is given as a value.", "They are fitted to E = −Σ J e·e over pairs of unit vectors, so a positive J favours parallel spins. There are 7 couplings, out to 6.4 Å, which take in those of longer bonds. Of the couplings, 3 are too small to tell from none, and taken as none. The fit has no separate term for one bond within that reach, at 6.39 Å, so its coupling is either missing or taken in by others. The fit misses the energies by 0.04 meV per spin, where those energies span 9.2 meV per spin. The spins are Cu 1.0 and Ru 2.0 μB, by the orders' net moments.", "The chief couplings in meV, each with the first atom's number of such neighbours and how their spins lie: Cu–Ru +4.10 (2 at 3.19 Å, parallel); Ru–Ru −0.24 (4 at 4.55 Å, half opposed), −0.13 (2 at 6.34 Å, opposed); Cu–Cu −0.61 (2 at 6.34 Å, opposed).", "All of one atom's couplings add up to: Cu +9.43, Ru +8.47 meV. In such a sum each counts as positive where it favours this order. In the model, parallel spins lie 0.99 meV per spin above this order, with the structure held.", "Cooled in UppASD, the model ends in a spiral or canted state, 0.02 meV per spin below this order. That gain is 0.4% of the cooled state's energy. In that state the Ru–Ru pairs at 4.55 Å that are parallel in this order have a mean cosine of −0.14, and the Ru–Ru pairs at 4.55 Å that are opposed in this order have a mean cosine of −0.17. The gain is under twice what the fit misses its own energies by, so it doesn't show which state is really lower.", "In a classical Monte Carlo (UppASD) the cooled state orders at 10 K, against 35 K in mean field. That state isn't the collinear order that was calculated, but is nearly level with it and has no net moment either. In one direction its order has next to no stiffness, since its layers or chains are hardly coupled or since couplings cancel, and a lone layer or chain of such spins never quite orders. So the Monte Carlo's figure is only an estimate: the temperature at which the order spreads across the finite sample that was simulated, or across one of its layers. Whether and where the real crystal orders would depend on its anisotropy and on quantum fluctuations, which are left out. The Curie–Weiss temperature is +21 K for these classical spins.", "With the same couplings, quantum spins that all had one S would have mean-field and Curie–Weiss temperatures (S + 1)/S times as large as these classical ones. But the model's moments differ in size, and if the real spins do too, no such factor holds.", "The remaining notes are on the crystal's structure and ground state.", "The magnetic order is undecided, since the lowest states are too close to rank with confidence.", "The gap depends on the order: in r²SCAN+U and on the same k-points, another state, with a net moment of 3.0 μB per formula unit, has a gap that is 0.05 eV narrower.", "The crystal has moments on Ru, which has no U, and in our tests on such compounds the gap in r²SCAN+U was typically a third of HSE06's.", "The ground state leaves out spin–orbit coupling, which is strong on Ru, and can change or remove the moments, and with them the order and any gap."]}, "run_times": {"this_property": ["r²SCAN+U single point, 13 runs (24 atoms, spin-polarised): from 13 s (96 k-points) to 25 s (72 k-points) on 16 vCPUs (Intel Xeon), summing to 3.9 min.", "r²SCAN+U single point, 2 runs (12 atoms, 150 k-points, spin-polarised): 23 to 25 s each on 4 vCPUs (Intel Xeon).", "UppASD, classical Heisenberg Monte Carlo temperature scan with the model's ground state (4 spins and 12 couplings per cell, supercells of some thousands of spins): 82 s on 16 vCPUs (AMD EPYC).", "Together these used 88 vCPU-minutes."]}}